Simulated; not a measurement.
{"formula": "RbPuSnCl6", "space_group": "P312", "property": "band gap", "method": {"name": "HSE06, without phonons or spin–orbit coupling", "program": "dft", "known_error": "We have no test on such magnets, and in our tests on four magnetic dioxides of actinides HSE06 missed the measured gap by 0.3 eV on average."}, "notes": ["HSE06's band edges were sought on its k-mesh, at points where the ground state's bands lie at or near their edges, and where its own levels pointed to a narrower gap. So a place that symmetry doesn't fix is usually taken from those bands, and is only rough.", "Spin–orbit coupling, which is left out, splits a partly filled f shell, and may change this gap markedly.", "Coordinates of k are in the reciprocal axes of the conventional cell.", "The remaining notes are on the crystal's structure and ground state.", "A partly filled 5f shell has several states in r²SCAN, and a calculation can end in one that is up to 0.1 eV per atom above the lowest, with another gap and another ranking of the magnetic orders.", "r²SCAN puts the filled 5f levels of plutonium too high and the empty ones too low, so the real gap may be much wider than r²SCAN's, as it was by 1.5 to 2 eV in our tests of three dioxides.", "r²SCAN+rVV10 can choose the wrong magnetic order, or give one to a crystal that really has none."], "caution": "The crystal's structure or ground state is in some doubt; see the notes after the results.", "structure": {"cell": {"a": 7.354, "c": 6.536}, "sites": [["Rb", "1a", 0, 0, 0], ["Pu", "1d", "1/3", "2/3", 0.5], ["Sn", "1f", "2/3", "1/3", 0.5], ["Cl", "6l", 0.0108, 0.3769, 0.2664]], "relaxed_in": "r²SCAN+rVV10", "starting_structure": "a calculated one from the Alexandria database"}, "values": {"band_gap_eV": 3.44, "gap_type": "direct", "valence_top_at": "near k = (0.56, −0.28, 0.08)", "conduction_bottom_at": "near k = (0.56, −0.28, 0.08)", "least_direct_gap_eV": 3.44, "band_gap_with_spin_orbit_eV": null}, "ground_state": {"method": "r²SCAN+rVV10", "program": "dft", "energy_above_hull_meV_per_atom": 74, "band_gap_eV": 1.15, "band_gap_with_spin_orbit_eV": 0.98, "magnetic_order": "ferromagnetic", "kind_of_order_is_decided_in_this_method": false}, "notes_on_the_results": {"notes": ["Both edges belong to the majority spin.", "The conduction bands are as low at M, to within 0.01 eV.", "HSE06 with spin–orbit coupling isn't set up here for magnets. The change that the coupling makes in r²SCAN+rVV10 would leave a gap of 3.27 eV, but what it does to this partly filled shell there needn't hold in HSE06.", "The remaining notes are on the crystal's structure and ground state.", "The ground state's moments on plutonium are the spins alone, without the orbital moments that spin–orbit coupling brings. The real moments on plutonium, and their order, may be quite different, or they may vanish.", "The magnetic order is undecided, since the lowest states are too close to rank with confidence.", "A distortion to a lower symmetry strains the crystal by up to 1.3% and shifts atoms by up to 0.07 Å, which is averaged out in the structure that is given."]}, "run_times": {"this_property": ["HSE06 single point with band energies, 2 runs (9 atoms, 36 k-points, bands at 5 k-points, spin-polarised): 6.0 to 7.1 min each on 16 vCPUs.", "PBEsol+U single point, 2 runs (9 atoms, 8 k-points, spin-polarised): 11 to 18 s each on 4 vCPUs (Intel Xeon).", "PBEsol+U search for the lowest filling of the orbitals (9 atoms, 8 k-points, spin-polarised, light settings): 62 s on 4 vCPUs (Intel Xeon).", "Together these used 3.6 vCPU-hours."]}}